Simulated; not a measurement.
{"formula": "CrZrTi2S6", "space_group": "R3", "property": "magnetic ground state among collinear orders", "method": {"name": "r²SCAN", "program": "dft", "known_error": "On metals of V to Ni other than oxides and halides in our tests, it told rightly whether a magnet has a net moment or is an antiferromagnet in 82 of 96, made strong magnets' net moments 14% too large on average, and gave moments to 13 of 22 that have no magnetic order. Its competing phases and elements may have used any of our builds. Put on one zero, their energies agreed within 0.13 meV per atom in nine of ten, but about one magnetic run in fifty ended in another state."}, "notes": ["The moments are spins alone, and a site's is that within a sphere whose radius is about 0.4 of its atom's shortest bond.", "A label such as Ti1 counts that element's sites, in the structure's order.", "The polarisation is averaged over about 0.1 eV.", "Moments that are too large can reverse the polarisation's sign, as they do in iron.", "In our tests r²SCAN made most magnetic metals' net moments too large, a few by over half. A weak moment can be several times too large, and even a large one may not be real.", "Without a U, r²SCAN can turn an insulating sulfide or selenide with moments into a metal, as r²SCAN did GaV₄S₈ in our tests, though most such metals had no gap in HSE06 either."], "caution": "Some of these results are doubtful; see the notes after them.", "structure": {"cell": {"a": 6.159, "c": 17.186}, "sites": [["Cr", "3a", 0, 0, 0], ["Zr", "3a", 0, 0, 0.501], ["Ti", "3a", 0, 0, 0.1812], ["Ti", "3a", 0, 0, 0.676], ["S", "9b", 0.0042, 0.3365, 0.2606], ["S", "9b", 0.0275, 0.679, 0.7557]], "relaxed_in": "r²SCAN", "starting_structure": "a calculated one from the Alexandria database"}, "values": {"magnetic_order": "ferrimagnetic", "kind_of_order_is_decided_in_this_method": false, "net_moment_μB_per_formula_unit": 3.69, "magnetisation_T": 0.23, "site_moments_μB": {"Cr": 2.94, "Zr": 0.06, "Ti1": 0.77, "Ti2": -0.45}, "spin_polarisation_at_fermi_level_percent": 4, "list_of_orders": [{"order": "parallel spins on Cr and Ti1 with Ti2 opposed", "energy_meV_per_magnetic_atom": 0}, {"order": "spins opposed in half of the Cr–Ti1 pairs at 3.11 Å and none at 4.41 Å", "energy_meV_per_magnetic_atom": 5.5}, {"order": "spins opposed in all of the Cr–Ti1 pairs at 3.11 Å and none at 4.41 Å", "energy_meV_per_magnetic_atom": 12.7}, {"order": "spins opposed in none of the Cr–Ti1 pairs at 3.11 Å and 1/3 at 4.41 Å", "energy_meV_per_magnetic_atom": 49}]}, "ground_state": {"method": "r²SCAN", "program": "dft", "energy_above_hull_meV_per_atom": 71}, "notes_on_the_results": {"notes": ["By their coarse meshes of k-points, the list's energies can be several meV off.", "The magnetic order is undecided, since the lowest states are too close to rank with confidence. One of them has opposed spins and no net moment, and the values are for another.", "This is the lowest state found from 14 collinear starts. The list's distances and energies, per magnetic atom, are from rougher runs with fewer k-points, on the structure relaxed from parallel spins. With the two compared states relaxed and with the full k-points, the best other state of short period whose large spins aren't parallel (spins opposed in all of the pairs at 3.11 Å and none at 4.41 Å) lies 9.1 meV per magnetic atom higher. An order that turns over less often, as with two layers up and two down, or unevenly, as with one spin in four, lies closer to parallel spins, at +3.2 meV per magnetic atom with the full k-points, but isn't counted as the best other state. The list leaves out further states, from +59 up. The atoms that count as magnetic here are all of the Cr and half of the Ti."]}}